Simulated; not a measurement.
{"formula": "MnP2O8", "space_group": "C2/c", "property": "infrared spectrum", "method": {"name": "r²SCAN+U (U = 1.7 eV on Mn), from the harmonic vibrations at Γ and the Born charges, with those charges from Berry phases, and with the electronic permittivity in HSE06", "program": "dft", "known_error": "In our tests of r²SCAN on 200 measured infrared and Raman lines of 41 crystals, half of the frequencies were within 1.6% and nine in ten within 7%, soft ones worst, but no intensity was compared with a measurement; none of those tests was on a magnet."}, "notes": ["In our tests HSE06's electronic permittivity was 5% below the measured one in MnO, and 7 to 25% below PBEsol+U's in four oxides.", "By symmetry, the optical modes are 15Ag + 15Bg, seen in Raman spectra alone; and 17Au + 16Bu, seen in infrared spectra alone.", "Only a few kinds of bond are examined in naming a mode's motion, so it may also stretch others.", "The magnetic order has less symmetry than the atoms, and the modes are averaged over its domains, so any splitting that it causes is left out.", "The lines are at their harmonic, transverse frequencies. Stability away from Γ wasn't calculated. Intensities are areas, averaged over directions and for a mole of the formula as it's written. A relative one has the largest as 100, and is null where symmetry forbids the line. Brackets give the direction of the field that is absorbed. Only the main shares of the kinetic energy are given.", "The remaining notes are on the crystal's structure and ground state.", "In our tests on oxides, the gap in r²SCAN with a U missed measured ones by 0.5 eV on average, and was about as often too wide as too narrow.", "r²SCAN+U can choose the wrong magnetic order, or give one to a crystal that really has none."], "structure": {"cell": {"a": 8.866, "b": 4.782, "c": 13.484, "beta": 107.4}, "sites": [["Mn", "4a", 0, 0, 0], ["P", "8f", 0.126, 0.4638, 0.3907], ["O", "8f", 0.0275, 0.2004, 0.3862], ["O", "8f", 0.0865, 0.4229, 0.7725], ["O", "8f", 0.0929, 0.3147, 0.9608], ["O", "8f", 0.2, 0.1099, 0.5863]], "relaxed_in": "r²SCAN+U (U = 1.7 eV on Mn)", "starting_structure": "a calculated one from the Alexandria database"}, "values": {"infrared_active_lines": 33, "strongest_line_cm-1": 1029, "its_intensity_km_per_mol": 2979, "total_intensity_km_per_mol": 12637, "highest_polar_longitudinal_frequency_cm-1": 1257, "lines": [{"frequency_cm-1": 52, "symmetry": "Bu (⊥ b)", "relative_intensity": 0, "raman_active": false, "kinetic_energy": "O 50%, Mn 25%, P 25%", "motion": "turns P₂O₈ groups"}, {"frequency_cm-1": 56, "symmetry": "Au (∥ b)", "relative_intensity": 0, "raman_active": false, "kinetic_energy": "O 49%, Mn 26%, P 24%", "motion": "turns P₂O₈ groups"}, {"frequency_cm-1": 107, "symmetry": "Bg", "relative_intensity": null, "raman_active": true, "kinetic_energy": "O 99%", "motion": "turns P₂O₈ groups"}, {"frequency_cm-1": 133, "symmetry": "Au (∥ b)", "relative_intensity": 0, "raman_active": false, "kinetic_energy": "O 57%, Mn 28%", "motion": "bends P₂O₈ groups"}, {"frequency_cm-1": 152, "symmetry": "Bu (⊥ b)", "relative_intensity": 0, "raman_active": false, "kinetic_energy": "O 95%"}, {"frequency_cm-1": 158, "symmetry": "Ag", "relative_intensity": null, "raman_active": true, "kinetic_energy": "O 95%", "motion": "bends P₂O₈ groups"}, {"frequency_cm-1": 169, "symmetry": "Bg", "relative_intensity": null, "raman_active": true, "kinetic_energy": "O 74%, P 26%"}, {"frequency_cm-1": 186, "symmetry": "Ag", "relative_intensity": null, "raman_active": true, "kinetic_energy": "O 81%, P 19%"}, {"frequency_cm-1": 197, "symmetry": "Ag", "relative_intensity": null, "raman_active": true, "kinetic_energy": "O 89%"}, {"frequency_cm-1": 200, "symmetry": "Bg", "relative_intensity": null, "raman_active": true, "kinetic_energy": "O 74%, P 26%", "motion": "shifts P₂O₈ groups"}, {"frequency_cm-1": 209, "symmetry": "Au (∥ b)", "relative_intensity": 0, "raman_active": false, "kinetic_energy": "O 94%", "motion": "bends P₂O₈ groups"}, {"frequency_cm-1": 209, "symmetry": "Bg", "relative_intensity": null, "raman_active": true, "kinetic_energy": "O 94%", "motion": "bends P₂O₈ groups"}, {"frequency_cm-1": 217, "symmetry": "Au (∥ b)", "relative_intensity": 3, "raman_active": false, "kinetic_energy": "O 90%", "motion": "bends P₂O₈ groups"}, {"frequency_cm-1": 218, "symmetry": "Bu (⊥ b)", "relative_intensity": 0, "raman_active": false, "kinetic_energy": "O 96%"}, {"frequency_cm-1": 246, "symmetry": "Ag", "relative_intensity": null, "raman_active": true, "kinetic_energy": "O 89%", "motion": "bends P₂O₈ groups"}, {"frequency_cm-1": 303, "symmetry": "Bg", "relative_intensity": null, "raman_active": true, "kinetic_energy": "O 78%, P 22%"}, {"frequency_cm-1": 305, "symmetry": "Bu (⊥ b)", "relative_intensity": 1, "raman_active": false, "kinetic_energy": "O 86%", "motion": "bends P₂O₈ groups"}, {"frequency_cm-1": 310, "symmetry": "Au (∥ b)", "relative_intensity": 0, "raman_active": false, "kinetic_energy": "O 77%, Mn 22%", "motion": "bends P₂O₈ groups"}, {"frequency_cm-1": 326, "symmetry": "Ag", "relative_intensity": null, "raman_active": true, "kinetic_energy": "O 68%, P 32%", "motion": "bends P₂O₈ groups"}, {"frequency_cm-1": 335, "symmetry": "Bu (⊥ b)", "relative_intensity": 8, "raman_active": false, "kinetic_energy": "O 61%, Mn 33%", "motion": "bends P₂O₈ groups"}, {"frequency_cm-1": 336, "symmetry": "Bg", "relative_intensity": null, "raman_active": true, "kinetic_energy": "O 84%, P 16%", "motion": "bends P₂O₈ groups"}, {"frequency_cm-1": 352, "symmetry": "Au (∥ b)", "relative_intensity": 12, "raman_active": false, "kinetic_energy": "O 52%, Mn 43%"}, {"frequency_cm-1": 360, "symmetry": "Bu (⊥ b)", "relative_intensity": 24, "raman_active": false, "kinetic_energy": "O 59%, Mn 40%"}, {"frequency_cm-1": 374, "symmetry": "Au (∥ b)", "relative_intensity": 7, "raman_active": false, "kinetic_energy": "O 66%, Mn 32%", "motion": "bends P₂O₈ groups"}, {"frequency_cm-1": 375, "symmetry": "Bu (⊥ b)", "relative_intensity": 1, "raman_active": false, "kinetic_energy": "O 64%, Mn 32%", "motion": "bends P₂O₈ groups"}, {"frequency_cm-1": 397, "symmetry": "Bg", "relative_intensity": null, "raman_active": true, "kinetic_energy": "O 96%", "motion": "bends P₂O₈ groups"}, {"frequency_cm-1": 397, "symmetry": "Ag", "relative_intensity": null, "raman_active": true, "kinetic_energy": "O 89%", "motion": "bends P₂O₈ groups"}, {"frequency_cm-1": 418, "symmetry": "Bu (⊥ b)", "relative_intensity": 3, "raman_active": false, "kinetic_energy": "O 87%", "motion": "bends P₂O₈ groups"}, {"frequency_cm-1": 422, "symmetry": "Au (∥ b)", "relative_intensity": 7, "raman_active": false, "kinetic_energy": "O 76%", "motion": "bends P₂O₈ groups"}, {"frequency_cm-1": 444, "symmetry": "Bu (⊥ b)", "relative_intensity": 2, "raman_active": false, "kinetic_energy": "Mn 44%, O 41%"}, {"frequency_cm-1": 449, "symmetry": "Bg", "relative_intensity": null, "raman_active": true, "kinetic_energy": "O 95%", "motion": "bends P₂O₈ groups"}, {"frequency_cm-1": 459, "symmetry": "Ag", "relative_intensity": null, "raman_active": true, "kinetic_energy": "O 94%", "motion": "bends P₂O₈ groups"}, {"frequency_cm-1": 462, "symmetry": "Bu (⊥ b)", "relative_intensity": 13, "raman_active": false, "kinetic_energy": "O 56%, P 22%, Mn 22%", "motion": "bends P₂O₈ groups"}, {"frequency_cm-1": 470, "symmetry": "Au (∥ b)", "relative_intensity": 0, "raman_active": false, "kinetic_energy": "Mn 52%, O 29%, P 19%"}, {"frequency_cm-1": 471, "symmetry": "Ag", "relative_intensity": null, "raman_active": true, "kinetic_energy": "O 75%, P 25%", "motion": "bends P₂O₈ groups"}, {"frequency_cm-1": 492, "symmetry": "Bg", "relative_intensity": null, "raman_active": true, "kinetic_energy": "O 77%, P 23%", "motion": "bends P₂O₈ groups"}, {"frequency_cm-1": 497, "symmetry": "Au (∥ b)", "relative_intensity": 0, "raman_active": false, "kinetic_energy": "O 59%, P 26%", "motion": "bends P₂O₈ groups"}, {"frequency_cm-1": 555, "symmetry": "Bg", "relative_intensity": null, "raman_active": true, "kinetic_energy": "O 67%, P 33%", "motion": "bends P₂O₈ groups"}, {"frequency_cm-1": 558, "symmetry": "Ag", "relative_intensity": null, "raman_active": true, "kinetic_energy": "O 57%, P 43%", "motion": "bends P₂O₈ groups"}, {"frequency_cm-1": 586, "symmetry": "Au (∥ b)", "relative_intensity": 5, "raman_active": false, "kinetic_energy": "O 51%, P 35%", "motion": "bends P₂O₈ groups"}, {"frequency_cm-1": 587, "symmetry": "Bg", "relative_intensity": null, "raman_active": true, "kinetic_energy": "O 81%, P 19%", "motion": "bends P₂O₈ groups"}, {"frequency_cm-1": 597, "symmetry": "Ag", "relative_intensity": null, "raman_active": true, "kinetic_energy": "O 77%, P 23%", "motion": "bends P₂O₈ groups"}, {"frequency_cm-1": 602, "symmetry": "Bu (⊥ b)", "relative_intensity": 2, "raman_active": false, "kinetic_energy": "O 60%, P 24%, Mn 16%", "motion": "bends P₂O₈ groups"}, {"frequency_cm-1": 620, "symmetry": "Bu (⊥ b)", "relative_intensity": 11, "raman_active": false, "kinetic_energy": "O 60%, P 24%, Mn 15%", "motion": "bends P₂O₈ groups"}, {"frequency_cm-1": 645, "symmetry": "Au (∥ b)", "relative_intensity": 0, "raman_active": false, "kinetic_energy": "O 67%, P 17%, Mn 16%", "motion": "bends P₂O₈ groups"}, {"frequency_cm-1": 800, "symmetry": "Ag", "relative_intensity": null, "raman_active": true, "kinetic_energy": "O 87%", "motion": "stretches O–O"}, {"frequency_cm-1": 801, "symmetry": "Au (∥ b)", "relative_intensity": 0, "raman_active": false, "kinetic_energy": "O 87%", "motion": "stretches O–O"}, {"frequency_cm-1": 808, "symmetry": "Bu (⊥ b)", "relative_intensity": 30, "raman_active": false, "kinetic_energy": "O 65%, P 33%", "motion": "stretches P–O"}, {"frequency_cm-1": 862, "symmetry": "Bg", "relative_intensity": null, "raman_active": true, "kinetic_energy": "O 67%, P 33%", "motion": "stretches P–O"}, {"frequency_cm-1": 934, "symmetry": "Au (∥ b)", "relative_intensity": 0, "raman_active": false, "kinetic_energy": "O 88%", "motion": "stretches P–O"}, {"frequency_cm-1": 938, "symmetry": "Ag", "relative_intensity": null, "raman_active": true, "kinetic_energy": "O 87%", "motion": "stretches P–O"}, {"frequency_cm-1": 1009, "symmetry": "Bu (⊥ b)", "relative_intensity": 30, "raman_active": false, "kinetic_energy": "O 73%, P 27%", "motion": "stretches P–O"}, {"frequency_cm-1": 1022, "symmetry": "Au (∥ b)", "relative_intensity": 48, "raman_active": false, "kinetic_energy": "O 58%, P 41%", "motion": "stretches P–O antisymmetrically"}, {"frequency_cm-1": 1029, "symmetry": "Bu (⊥ b)", "relative_intensity": 100, "raman_active": false, "kinetic_energy": "O 72%, P 28%", "motion": "stretches P–O"}, {"frequency_cm-1": 1053, "symmetry": "Au (∥ b)", "relative_intensity": 37, "raman_active": false, "kinetic_energy": "O 69%, P 31%", "motion": "stretches P–O antisymmetrically"}, {"frequency_cm-1": 1058, "symmetry": "Bg", "relative_intensity": null, "raman_active": true, "kinetic_energy": "O 67%, P 33%", "motion": "stretches P–O antisymmetrically"}, {"frequency_cm-1": 1062, "symmetry": "Ag", "relative_intensity": null, "raman_active": true, "kinetic_energy": "O 65%, P 35%", "motion": "stretches P–O antisymmetrically"}, {"frequency_cm-1": 1078, "symmetry": "Bg", "relative_intensity": null, "raman_active": true, "kinetic_energy": "O 72%, P 28%", "motion": "stretches P–O"}, {"frequency_cm-1": 1081, "symmetry": "Ag", "relative_intensity": null, "raman_active": true, "kinetic_energy": "O 73%, P 27%", "motion": "stretches P–O"}, {"frequency_cm-1": 1085, "symmetry": "Bu (⊥ b)", "relative_intensity": 40, "raman_active": false, "kinetic_energy": "O 71%, P 28%", "motion": "stretches P–O antisymmetrically"}, {"frequency_cm-1": 1121, "symmetry": "Au (∥ b)", "relative_intensity": 37, "raman_active": false, "kinetic_energy": "O 78%, P 21%", "motion": "stretches P–O"}, {"frequency_cm-1": 1134, "symmetry": "Bg", "relative_intensity": null, "raman_active": true, "kinetic_energy": "O 74%, P 26%", "motion": "stretches P–O"}, {"frequency_cm-1": 1134, "symmetry": "Ag", "relative_intensity": null, "raman_active": true, "kinetic_energy": "O 74%, P 26%", "motion": "stretches P–O"}]}, "ground_state": {"method": "r²SCAN+U", "program": "dft", "energy_above_hull_meV_per_atom": 128, "magnetic_order": "antiferromagnetic"}, "notes_on_the_results": {"notes": ["The Born charges, as means over directions and each element's atoms, are 4.64 for Mn, 4.57 for P and −1.72 for O. A line's dipole needn't follow from the mean Born charges, since their principal values run from 3.14 to 5.66 for Mn and from −4.27 to −0.42 for O."]}, "run_times": {"this_property": ["r²SCAN+U finite-difference Γ-point phonons with their ground state (44 atoms, 30 k-points, spin-polarised): 71 min on 16 vCPUs (Intel Xeon).", "r²SCAN+U single point with Berry-phase polarisation, 67 runs (44 atoms, 72 k-points, spin-polarised): 49 s to 4.9 min each on 16 vCPUs, summing to 2.4 h.", "HSE06 single point (44 atoms, 12 k-points, spin-polarised): 2.4 min on 16 vCPUs (Intel Xeon).", "HSE06 DFPT permittivity and Born charges with their ground state (44 atoms, 12 k-points, further k-points of its own for the field's response, spin-polarised): 20 min on 32 vCPUs (Intel Xeon).", "Together these used 68 vCPU-hours."]}}